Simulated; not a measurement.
{"formula": "CsRb2OCl", "space_group": "Amm2", "property": "orbital make-up of the electronic states", "method": {"name": "r²SCAN+rVV10, with Löwdin's projections of the states", "program": "our DFT code", "known_error": "In our tests on 61 crystals, our DFT code and VASP agreed within 0.05 eV on a centre and 1 point on a share nine times in ten, but another choice of orbitals often changes a share by 10 to 60% of itself, and typically moves a centre by 0.1 eV, or by 0.3 for an early metal's d and 0.7 for a metal's p."}, "notes": ["Our DFT code projects the states on free atoms' orbitals, made orthogonal by Löwdin's method, and our own script averages over energy, so counts and shares are approximate.", "A shell's centre is the mean energy of the middle 80% of its filled states, over all its element's atoms, and its marks are the means around their 10% and 90% points. Its count includes its share of the bonds, so a formally empty shell has one too.", "What a shell has below the lowest energy that is counted, as in the 2s bands of N, O and F, is left out, so its count can be short.", "Energies are from the valence-band top, and states are counted down to −12 eV, or −17 for Cs 5p and Rb 4p. A shell may have gaps between its marks, so its centre is a mean and needn't be a level. Weight in a distant band can pull a mark far out, and the centre too.", "The shares of the highest filled and the lowest empty state are means over any states that are degenerate with them. Those within 0.3 eV can differ, since a flatter band nearby can outweigh that state.", "The empty d shell of Cs isn't projected on, so the other atoms' shares take in part of that weight.", "These states are calculated without spin–orbit coupling, which would split Cs 5p and Rb 4p."], "caution": "Some of these results are doubtful; see the notes after them.", "values": {"filled_shells": {"Cs 5p": {"electrons_per_atom": 5.9, "centre_eV": -9.35, "lower_mark_eV": -9.9, "upper_mark_eV": -8.8}, "Rb 4p": {"electrons_per_atom": 6.0, "centre_eV": -11.89, "lower_mark_eV": -12.3, "upper_mark_eV": -11.4}, "O 2p": {"electrons_per_atom": 5.4, "centre_eV": -0.69, "lower_mark_eV": -1.1, "upper_mark_eV": -0.2}, "Cl 3p": {"electrons_per_atom": 5.8, "centre_eV": -4.58, "lower_mark_eV": -4.7, "upper_mark_eV": -4.5}}, "shares_within_0.3_eV_of_the_valence_band_top_percent": {"O 2p": 91, "the rest": 9}, "shares_within_0.3_eV_of_the_conduction_band_bottom_percent": {"O 2p": 3, "Cl 3p": 1, "the rest": 96}, "shares_of_the_highest_filled_state_percent": {"O 2p": 91, "the rest": 9}, "shares_of_the_lowest_empty_state_percent": {"O 2p": 1, "the rest": 99}}, "structure": {"cell": {"a": 5.51, "b": 10.499, "c": 11.09}, "sites": [["Cs", "4d", 0, 0.1862, 0], ["Rb", "2a", 0, 0, 0.2919], ["Rb", "2a", 0, 0, 0.6577], ["Rb", "4e", 0.5, 0.2455, 0.2612], ["O", "4d", 0, 0.2369, 0.7526], ["Cl", "2b", 0.5, 0, 0.0688], ["Cl", "2b", 0.5, 0, 0.4803]], "relaxed_in": "r²SCAN+rVV10", "starting_structure": "a calculated one, made by putting other elements into a structure from the Materials Project or the Crystallography Open Database and relaxing it with the learned potential PET-OMat"}, "ground_state": {"method": "r²SCAN+rVV10", "program": "our DFT code", "energy_above_hull_meV_per_atom": 51, "magnetic_order": "none"}, "notes_on_the_results": {"notes": ["The highest energy at which Cs 5p holds most of the states is −8.67 eV, and the next band begins 3.85 eV above that. The highest energy at which Rb 4p holds most of the states is −11.32 eV, and the next band begins 1.30 eV above that.", "The rest of the states lies in shells that aren't named, such as most elements' outer s, or in no orbital, as between the atoms. At the conduction-band bottom it is so large that the named shells are a poor description. Most metals' empty p shells aren't projected on, so their neighbours' counts and shares take in part of that weight.", "The remaining notes are on the crystal's structure and ground state.", "At its size, the gap in r²SCAN+rVV10 is typically 20 to 40% too narrow, by our tests, and can be under half the real one."]}, "run_times": {"this_property": ["Our DFT code, r²SCAN+rVV10 single point with density of states (10 atoms, 96 k-points, 640-point k-mesh for the density of states): 50 s on 16 vCPUs (Intel Xeon)."]}}